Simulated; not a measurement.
{"formula": "Ti4BC2", "space_group": "Cmcm", "property": "plasma frequency and Fermi velocity", "method": {"name": "r²SCAN", "program": "The DFT code and BoltzTraP2 26.3.1", "known_error": "In our tests on 28 metals, its plasma frequencies missed the measured ones by 13% in the median and were mostly too high, most of all in the magnets Fe and FeSn, at 1.7 and 2.6 times the measured."}, "notes": ["BoltzTraP2 interpolated the bands from 258 irreducible k-points. The sums over the Fermi surface are at 300 K, without spin–orbit coupling. The plasma frequency is Drude's, unscreened. All electrons are taken to have one mean free path λ, which isn't calculated. Correlations that make electrons heavier are left out."], "structure": {"cell": {"a": 3.076, "b": 10.133, "c": 10.384}, "sites": [["Ti", "4a", 0, 0, 0], ["Ti", "4c", 0, 0.448, 0.25], ["Ti", "8f", 0, 0.2687, 0.6161], ["B", "4c", 0, 0.1086, 0.25], ["C", "8f", 0, 0.3637, 0.0624]], "relaxed_in": "r²SCAN", "starting_structure": "a calculated one from the Alexandria database"}, "values": {"plasma_frequency_eV": 2.78, "rms_fermi_velocity_1e5_m_per_s": 2.51, "resistivity_times_mean_free_path_1e-16_ohm_m2": 16.7, "lowest_plasma_frequency_eV": 2.15, "highest_plasma_frequency_eV": 3.45, "resistivity_times_mean_free_path_along_best_axis_1e-16_ohm_m2": 11.2, "resistivity_times_mean_free_path_along_worst_axis_1e-16_ohm_m2": 27.0}, "ground_state": {"method": "r²SCAN", "program": "dft", "energy_above_hull_meV_per_atom": 86, "magnetic_order": "none"}, "notes_on_the_results": {"notes": ["The plasma frequency is 3.45 eV along a, 2.59 along b and 2.15 along c, with a root mean square of 2.78. On their own k-mesh, these sums have 0.54 states per eV and atom at the Fermi level.", "The resistivity times λ is 11.2 × 10⁻¹⁶ Ω m² along a, 18.8 along b and 27.0 along c, with a harmonic mean of 16.7."]}, "run_times": {"this_property": ["r²SCAN single point with band energies, 3 runs (14 atoms, 324 k-points): from 13 s (bands at 96 k-points) to 24 s (bands at 320 k-points) on 16 vCPUs (Intel Xeon), summing to 54 s.", "BoltzTraP2, band interpolation and Boltzmann transport, 2 runs (14 atoms, 7 bands): 3 s (96 irreducible k-points) and 4 s (258 irreducible k-points) on 4 vCPUs (Intel Xeon).", "Together these used 15 vCPU-minutes."]}}